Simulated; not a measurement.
{"formula": "Ca2TeSe", "space_group": "R-3m", "property": "infrared spectrum", "method": {"name": "r²SCAN+rVV10, from the harmonic vibrations at Γ and the Born charges, with the response to a field in r²SCAN", "program": "dft", "known_error": "In our tests of r²SCAN on 200 measured infrared and Raman lines of 41 crystals, half of the frequencies were within 1.6% and nine in ten within 7%, soft ones worst, but no intensity was compared with a measurement."}, "notes": ["By symmetry, the optical modes are A1g + Eg, seen in Raman spectra alone; and 2A2u + 2Eu, seen in infrared spectra alone.", "Only a few kinds of bond are examined in naming a mode's motion, so it may also stretch others.", "The lines are at their harmonic, transverse frequencies. Stability away from Γ wasn't calculated. Intensities are areas, averaged over directions and for a mole of the formula as it's written. A relative one has the largest as 100, and is null where symmetry forbids the line. Brackets give the direction of the field that is absorbed. Only the main shares of the kinetic energy are given.", "The values leave out spin–orbit coupling.", "The remaining notes are on the crystal's structure and ground state.", "The gap in r²SCAN+rVV10 is typically 20 to 30% too narrow, by our tests.", "With spin–orbit coupling a gap in r²SCAN+rVV10 is usually too narrow, so it needn't be nearer the real one than the gap without."], "values": {"infrared_active_lines": 4, "strongest_line_cm-1": 172, "its_intensity_km_per_mol": 757, "total_intensity_km_per_mol": 1142, "highest_polar_longitudinal_frequency_cm-1": 246, "lines": [{"frequency_cm-1": 105, "symmetry": "Eu (⊥ c)", "relative_intensity": 0, "raman_active": false, "kinetic_energy": "Se 53%, Te 45%"}, {"frequency_cm-1": 138, "symmetry": "A2u (∥ c)", "relative_intensity": 0, "raman_active": false, "kinetic_energy": "Se 55%, Te 44%"}, {"frequency_cm-1": 151, "symmetry": "Eg", "relative_intensity": null, "raman_active": true, "kinetic_energy": "Ca 100%"}, {"frequency_cm-1": 172, "symmetry": "Eu (⊥ c)", "relative_intensity": 100, "raman_active": false, "kinetic_energy": "Ca 70%, Se 20%", "motion": "stretches Ca–Se and Ca–Te"}, {"frequency_cm-1": 174, "symmetry": "A2u (∥ c)", "relative_intensity": 51, "raman_active": false, "kinetic_energy": "Ca 71%, Se 18%", "motion": "stretches Ca–Te and Ca–Se"}, {"frequency_cm-1": 242, "symmetry": "A1g", "relative_intensity": null, "raman_active": true, "kinetic_energy": "Ca 100%", "motion": "stretches Ca–Te and Ca–Se"}]}, "structure": {"cell": {"a": 4.328, "c": 21.281}, "sites": [["Ca", "6c", 0, 0, 0.2445], ["Te", "3a", 0, 0, 0], ["Se", "3b", 0, 0, 0.5]], "relaxed_in": "r²SCAN+rVV10", "starting_structure": "a calculated one from the Alexandria database"}, "ground_state": {"method": "r²SCAN+rVV10", "program": "dft", "energy_above_hull_meV_per_atom": 21, "magnetic_order": "none"}, "notes_on_the_results": {"notes": ["The Born charges, as means over directions and each element's atoms, are 2.35 for Ca, −2.25 for Te and −2.44 for Se."]}, "run_times": {"this_property": ["r²SCAN+rVV10 finite-difference Γ-point phonons with their ground state (4 atoms, 196 k-points): 14 s on 16 vCPUs (AMD EPYC).", "r²SCAN DFPT permittivity and Born charges with their ground state (4 atoms, 196 k-points, further k-points of its own for the field's response): 25 s on 4 vCPUs (AMD EPYC).", "Together these used 5.4 vCPU-minutes."]}}